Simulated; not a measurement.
{"formula": "CdBeSe2", "space_group": "Pna2_1", "property": "point defect", "of": {"defect": "interstitial Cd"}, "method": {"name": "r²SCAN supercell at one k-point, searched from several starting structures in PBEsol, corrected for its size, and set against HSE06's band edges", "program": "VASP 6.6.1, with our DFT code for the band edges and the permittivity, and pydefect 0.10.1 for the correction"}, "notes": ["Charges from +2 to −2 were calculated, in a supercell of 64 atoms whose images lie 12.4 Å apart. There, at one mean-value k-point, away from Γ, VASP relaxed eleven defect structures with PBEsol, and then, with r²SCAN, the best at each charge that the defect held. A relaxation stops, often at its first step in the second functional, once it is predicted to gain under 4 meV more in the first or 8 meV in the second, and that gain is counted. One that runs out of steps may have up to 50 meV left. The size correction (after Kumagai and Oba) uses a static permittivity of 9.0 to 9.7 by axis.", "The remaining notes are on the crystal's structure and ground state.", "The gap in r²SCAN is typically 20 to 30% too narrow, by our tests."], "structure": {"cell": {"a": 6.785, "b": 8.032, "c": 6.525}, "sites": [["Cd", "4a", 0.0887, 0.1227, 0], ["Be", "4a", 0.0719, 0.6258, 0.0014], ["Se", "4a", 0.0534, 0.5982, 0.6575], ["Se", "4a", 0.109, 0.1518, 0.5961]], "relaxed_in": "r²SCAN", "starting_structure": "a calculated one from the Alexandria database"}, "values": {"host_band_gap_eV": 2.81, "stable_charges": [2, 1, 0, -1], "transition_levels": [{"charges": "+2/+1", "above_valence_band_eV": 1.84, "below_conduction_band_eV": 0.98}, {"charges": "+1/0", "above_valence_band_eV": 2.16, "below_conduction_band_eV": 0.65}, {"charges": "0/-1", "above_valence_band_eV": 2.78, "below_conduction_band_eV": 0.03}], "formation_energy_with_fermi_level_at_valence_band_top_eV": {"+2": -0.38, "+1": 1.46, "0": 3.62, "-1": 6.4, "-2": 9.25}, "formation_energy_with_fermi_level_in_mid_gap_eV": 2.44, "growth_for_these_energies": {"favours_the_defect": "most", "chemical_potentials_from_elements_at_0_K_eV": {"Cd": 0.0}, "in_equilibrium_with": ["the phases into which the crystal would decompose, in its place", "elemental Cd"]}, "opposite_growth": {"chemical_potentials_from_elements_at_0_K_eV": {"Cd": -1.53}, "in_equilibrium_with": ["the phases into which the crystal would decompose, in its place", "elemental Se", "solid CdSe from the Materials Project"], "adds_to_formation_energy_eV": 1.53}, "unpaired_electrons": {"+2": 0, "+1": 1, "0": 0, "-1": 1}, "capture_of_a_carrier": {"charge_before": 1, "captures": "hole", "zero_phonon_line_eV": 1.84, "relaxation_energy_eV": 0.37, "mean_phonon_energy_meV": 32, "huang_rhys_factor": 11.7, "classical_barrier_to_nonradiative_capture_eV": 1.44, "emission_peak_if_radiative_eV": 1.46, "emission_width_at_300_K_eV": 0.35}}, "ground_state": {"method": "r²SCAN", "program": "our DFT code", "energy_above_hull_meV_per_atom": 26, "magnetic_order": "none"}, "notes_on_the_results": {"notes": ["Aligned by the mean electrostatic potential, HSE06's valence-band top lies 0.30 eV below r²SCAN's, and its conduction-band bottom 0.13 eV above r²SCAN's, whose gap is 2.38 eV with the supercell's settings. Unless it is said below, a deep level stays put while those edges move, so its depth changes by that edge's shift.", "At a charge of +2, it has 6 Se at 2.66 to 3.23 Å, 2 Be at 2.67 to 2.84 Å and 2 Cd at 2.84 to 3.15 Å. At a charge of +1, with one unpaired electron and 36% of the atoms' spin on one Cd, it has 2 Be at 2.66 to 2.83 Å, 5 Se at 2.69 to 3.00 Å and 3 Cd at 2.77 to 3.24 Å. At a charge of 0, it has 2 Be at 2.63 to 2.83 Å, 3 Cd at 2.73 to 3.11 Å and 5 Se at 2.73 to 3.14 Å. At a charge of −1, with one unpaired electron and 47% of the atoms' spin on two Cd and one Se, it has 1 Be at 2.59 Å, 3 Cd at 2.60 to 3.05 Å and 3 Se at 2.82 to 3.03 Å, and one Cd atom has moved 1.2 Å towards it.", "These energies put the crystal 26 meV per atom above its competing phases of other formulas, which is within the functional's error, so it is taken as level with them, which narrows the chemical potentials' range or fixes them.", "At a charge of +1 the defect can capture a hole from the valence-band top, which frees 1.84 eV. The atoms then move, by 3.5 amu^½ Å in mass-weighted distance, and give 0.37 eV to phonons, so the emission peaks at 1.46 eV. Of that relaxation, 0.10 eV is the correction for the cell's size, mostly for the ions' polarisation beyond it. The motion and its forces are only those within the cell. By the forces that set off that motion, the phonons' mean energy is 32 meV, and so the Huang–Rhys factor is 12. That makes the band 0.26 eV wide at half its height in the cold, and 0.35 eV at 300 K. The two states' parabolas cross 1.4 eV up, which is the classical barrier to capture without light. Any error in HSE06's gap passes into these energies. Stiff modes rule the phonons' mean energy, so the Huang–Rhys factor is a lower bound. In our tests in GaN, this method's emission peaks were 0.15 to 0.9 eV too low.", "With the Fermi level less than 0.19 eV above the valence-band top its energy is below zero, so it would form until it had pushed the Fermi level back.", "At a charge of −2, where it isn't stable, the last carriers may be the band's own, which only so small a cell holds near the defect. The level (0/−1) lies inside r²SCAN's own conduction band, and would leave the gap if it moved with that edge to HSE06's. The level (0/−1) lies so near the conduction-band bottom that the charge −1 may not be stable. Each charge's spin was chosen at a k-point that splits degenerate levels, and in PBEsol unless another came close there, so a higher one may be the true one. Only its likeliest places were calculated, so a lower one may have been missed. Only the nearest neighbours are listed, so longer bonds may be left out. HSE06 often makes so wide a gap too narrow, by a few tenths of an eV or, in the widest, by over 2 eV, so levels may lie further from one edge or both than is given, and one just inside the true gap may be missed. The edges' error also passes into the formation energies of charged states, and of those with a shallow or localised carrier."], "on_the_method": {"known_error": "This sort of defect wasn't checked systematically, but donors' levels deeper than 0.1 eV were 0.4 eV from measured ones on average, and anion vacancies' 0.6 eV; formation energies were 0.5 eV off for Schottky and Frenkel pairs, nearly all in halides, and a like calculation of neutral oxygen vacancies was 0.8 eV off."}}, "run_times": {"this_property": ["Our DFT code, r²SCAN single point (16 atoms, 36 k-points): 16 s on 4 vCPUs (AMD EPYC).", "Our DFT code, HSE06 single point (16 atoms, 36 k-points): 1.8 min on 16 vCPUs (AMD EPYC).", "Our DFT code, r²SCAN single point with band energies (16 atoms, 54 k-points, bands at 4 k-points): 22 s on 4 vCPUs (AMD EPYC).", "Our DFT code, r²SCAN DFPT Γ-point phonons, permittivity and Born charges with their ground state (16 atoms, 48 k-points, further k-points of its own for the field's response): 2.9 min on 16 vCPUs (AMD EPYC).", "pydefect, finite-size charge corrections, 15 runs: 2 to 3 s each on 4 vCPUs (AMD EPYC), summing to 31 s.", "Its runs, timed or not, include those on the perfect crystal, and any on an element, but not those behind its hull of competing phases."]}}